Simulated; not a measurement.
{"formula": "Tm3Co2Ge4", "space_group": "C2/m", "property": "orbital make-up of the electronic states", "method": {"name": "r²SCAN, with Löwdin's projections of the states", "program": "our DFT code", "known_error": "In our tests on 61 crystals, our DFT code and VASP agreed within 0.05 eV on a centre and 1 point on a share nine times in ten, but another choice of orbitals often changes a share by 10 to 60% of itself, and typically moves a centre by 0.1 eV, or by 0.3 for an early metal's d and 0.7 for a metal's p."}, "notes": ["Our DFT code projects the states on free atoms' orbitals, made orthogonal by Löwdin's method, and our own script averages over energy, so counts and shares are approximate.", "A shell's centre is the mean energy of the middle 80% of its filled states, over all its element's atoms, and its marks are the means around their 10% and 90% points. Its count includes its share of the bonds, so a formally empty shell has one too.", "Energies are from the Fermi level, and states are counted down to −12 eV, or −17 for Tm 5d, Ge 4s and Ge 4p. A shell may have gaps between its marks, so its centre is a mean and needn't be a level. Weight in a distant band can pull a mark far out, and the centre too.", "Densities of states are of both spins, and are converged to about 5%, except beside narrow peaks and in dips. Those at the Fermi level are averaged over about 0.1 eV, so beside a steep edge they take in its tail.", "The rest of the states lies in shells that aren't named, such as most elements' outer s, or in no orbital, as between the atoms. Most metals' empty p shells aren't projected on, so their neighbours' counts and shares take in part of that weight.", "The d shell of Tm is wide enough to take in part of the neighbours' states, so its weight in the filled states and at the Fermi level can be too high.", "The remaining notes are on the crystal's structure and ground state.", "Tm is calculated as trivalent, with its 4f electrons held in the core, so their moment and levels are left out. Its PAW file is pslibrary's, regenerated with an added f projector that was set by agreement with VASP.", "r²SCAN puts the magnetic metals Cr, Fe and Co too low in energy beside many of their compounds, so one that has been made can seem unstable, most of all where that element is among its competing phases.", "r²SCAN can give a metal moments that are too large, or that the real one lacks, and can choose the wrong order."], "structure": {"cell": {"a": 10.43, "b": 4.122, "c": 7.924, "beta": 108.05}, "sites": [["Tm", "2a", 0, 0, 0], ["Tm", "4i", 0.3734, 0, 0.3089], ["Co", "4i", 0.312, 0, 0.6327], ["Ge", "4i", 0.0937, 0, 0.3999], ["Ge", "4i", 0.2913, 0, 0.9216]], "relaxed_in": "r²SCAN", "starting_structure": "a calculated one from the Open Quantum Materials Database"}, "values": {"filled_shells": {"Tm 5d": {"electrons_per_atom": 2.2, "centre_eV": -2.86, "lower_mark_eV": -8.6, "upper_mark_eV": -0.4}, "Co 3d": {"electrons_per_atom": 7.9, "centre_eV": -2.08, "lower_mark_eV": -3.7, "upper_mark_eV": -0.7}, "Ge 4s": {"electrons_per_atom": 1.3, "centre_eV": -9.11, "lower_mark_eV": -10.9, "upper_mark_eV": -5.0}, "Ge 4p": {"electrons_per_atom": 3.0, "centre_eV": -3.23, "lower_mark_eV": -6.1, "upper_mark_eV": -1.1}}, "states_at_the_fermi_level_per_eV_per_atom": 0.46, "mean_states_per_eV_per_atom_in_ranges_from_the_fermi_level": {"−1.5 to 0 eV": 0.7, "−0.3 to 0 eV": 0.51, "0 to 0.3 eV": 0.44, "0 to 1.5 eV": 0.46}, "shares_at_the_fermi_level_percent": {"Tm 5d": 38, "Co 3d": 37, "Ge 4p": 19, "Ge 4s": 2, "the rest": 5}, "states_at_the_fermi_level_per_eV_per_atom_of_its_element": {"Tm 5d": 0.53, "Co 3d": 0.76, "Ge 4s": 0.02, "Ge 4p": 0.19}}, "ground_state": {"method": "r²SCAN", "program": "our DFT code", "energy_above_hull_meV_per_atom": 1, "magnetic_order_without_4f_moments": "antiferromagnetic"}, "notes_on_the_results": {"notes": ["Within 1.5 eV of the Fermi level the density of states, per eV and atom and averaged over about 0.1 eV, is highest (1.10) at the lower end of that range. Within 1.5 eV of the Fermi level it is lowest (0.43) at +0.35 eV."]}, "run_times": {"this_property": ["Our DFT code, r²SCAN single point with density of states (18 atoms, 175 k-points, 1,053-point k-mesh for the density of states, spin-polarised): 6.8 min on 16 vCPUs (AMD EPYC)."]}}